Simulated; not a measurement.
{"formula": "Nb", "space_group": "Im-3m", "property": "the elastic constants, and the bulk, shear and Young's moduli", "method": {"name": "small strains, starting from the crystal as relaxed in PBE+D3", "program": "our DFT code", "run_in": "PBE+D3", "as_run": ["Our DFT code strained the relaxed crystal, in PBE+D3."], "in_general": "The cell is strained slightly along each independent direction, its atoms are relaxed, and the elastic constants are read from the stresses, in the ground state's own method and magnetic order. The moduli are Hill's means for a dense polycrystal at 0 K. They say how a perfect crystal gives at first, and nothing of when it yields or breaks. Our DFT code, VASP or ABINIT gives the forces and stresses, and our own scripts fit the constants to them. Outside our DFT code they also relax the atoms, and they correct VASP's stress for its cutoff."}, "notes": ["Our DFT code strained the relaxed crystal, in PBE+D3."], "caution": "Some of these results are doubtful; see the notes after them.", "structure": {"cell": {"a": 3.265}, "sites": [["Nb", "2a", 0, 0, 0]], "relaxed_in": "PBE+D3", "starting_structure": "a measured one from the Crystallography Open Database"}, "values": {"bulk_modulus_in_GPa": 183, "shear_modulus_in_GPa": 30, "Young's_modulus_in_GPa": 86}, "notes_on_the_results": {"notes": ["Elastic constants in GPa (atoms relaxed under strains of about 2%): C₁₁ = 265, C₁₂ = 142, C₄₄ = 17.9.", "A polycrystal, by Hill's mean: bulk modulus 183 GPa, shear modulus 30.2 GPa, Young's modulus 85.8 GPa, Poisson's ratio 0.42. The crystal is so anisotropic that the mean is only a rough guide, since Reuss's and Voigt's bounds put the shear modulus between 25.0 and 35.3 GPa."]}, "run_times": {"this_calculation": ["Our DFT code, PBE+D3 relaxation in a fixed cell for the elastic constants, 2 runs (1 atom, 29×29×29 k-mesh, 1 step): 8 to 12 s each on 4 vCPUs (AMD EPYC)."]}}